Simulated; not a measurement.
{"fragment": "HCOO", "formula": "CHO2", "covered_by": "CH2CHCH2*, 3 in the cell, or 2.7 a nm²", "face": "Mo(321)", "about": "Part of a network of reactions for the thermal atomic layer deposition of Mo on itself. The slab was cut from the crystal at rev-vdW-DF2's lattice (a = 3.149 Å), and is 8.2 Å thick, with its lowest 45% of atoms held. It has narrow (110) terraces, between close-packed steps. In rev-vdW-DF2's tests of this slab with Cl, CO and an adatom, a finer k-mesh than the energies' moved an energy of adsorption by up to 0.02 eV (0.9%), a wider cell (where the site was the same) by 0.010 eV (0.5%), and more held layers by 0.007 eV (0.4%), where the percentages are of those energies' mean size.", "method": "Plane-wave PAW DFT in our DFT code. rev-vdW-DF2 made the structures and vibrations, from starts that learned potentials proposed, and r²SCAN+rVV10, optB88-vdW and RPBE are single points on those structures. optB88-vdW is close kin to rev-vdW-DF2, so their agreement shows little. RPBE has no dispersion, so it binds large fragments too weakly, to the slab and to each other. A star marks what is adsorbed. Energies are electronic, with no zero-point energy unless they say so. PET-MAD ran with D3 dispersion. The slab is Mo66, with its lowest 30 atoms held, in a cell of 1.11 nm² by 25 Å, with a dipole correction. Its k-mesh is 2×2 shifted for structures and 3×3 for energies, which are extrapolated from a Gaussian smearing of 0.2 eV. Each energy had a search for lower electronic states. rev-vdW-DF2's also tested for a magnet, and the other methods have spin only where it found one. In a bond or a structure the slab's atoms are marked (s) and the layer's (l), and z is from the slab's highest atom under the layer alone. Atoms count as bonded within 1.22 times the sum of their covalent radii plus 0.1 Å, and hollows of different stacking aren't told apart. Wavenumbers are with the slab held still, so by the reduced mass the stretch of a bond to one of its atoms is too low, by up to about half where that atom is much the lighter. The layer is held still too, so the stretch of a heavy atom's bond to one of its light atoms can be several times too low. The layer's copies are spectators, and whatever the equation names is added to them. Every structure has that same count, which stay whole on the slab but are arranged anew, and its energy is taken against the layer alone, as its own search arranged it, which needn't be the lowest way. What is added can squeeze the spectators into the rest of a small cell, which can cost more than on a wide face at this coverage. Only a metal atom that is added, bare or in a complex, may bond to spectators, and not if one of its ligands is their like. Any other bond to one counts as another species, and so as another step. Whether such a layer would form, or last at a process's temperature, isn't tested here.", "the_layer_alone_in_rev-vdW-DF2": {"copies_by_their_bonds": {"C to 1 Mo; C to 2 Mo; C to 3 Mo; H to 1 Mo (×2)": 3}}, "known_errors": ["Against 9 binding energies of H, O and small molecules on Ru, Rh and Ir, derived from measurements, the mean absolute error was 0.33 eV (29% of the mean size) in rev-vdW-DF2, 0.49 (43%) in r²SCAN+rVV10, 0.33 (29%) in optB88-vdW and 0.29 (25%) in RPBE. In rev-vdW-DF2, all of them were too strong. RPBE's error is mostly that of NH₃ and two alkanes, which it binds too weakly or not at all. In rev-vdW-DF2, 7 differences between them of over 0.2 eV (0.61 on average) were 25% off, and 100% had the right sign. So rev-vdW-DF2 missed our pass mark (0.2 eV and 25%, with differences under 50% off and 85% right in sign). Trends between faces are barely tested. No measured case had a halogen, a precursor or a large ligand, or was on Mo or a compound.", "That check is of clean faces. Among spectators only two values were checked, water's binding among O on Ru and CO's barrier to burning among O on Rh (with 0.44 of a layer, against the measured 0.5), and the mean absolute error was 0.18 eV (20% of the mean size) in rev-vdW-DF2, 0.33 (37%) in r²SCAN+rVV10, 0.18 (21%) in optB88-vdW and 0.27 (30%) in RPBE. These are too few for a pass.", "A lower arrangement may exist. A fragment that is no step's reactant has seldom had such a start.", "Of 161 random states and tops on covered faces, a search twice as long from another seed found one lower by over 0.1 eV for 29 (18%), by 1.12 eV at most, and only a higher one for 25. It found one for 1 of the 2 that had none.", "In 14 random cases with no spin in the narrower cells, VASP's r²SCAN+rVV10 gave the saddles' heights over their two ends within 0.008 eV of this program's on average (1.0% of their mean size), and 0.04 eV at worst."], "search": "The learned potential PET-MAD relaxed 68 starts, and then 32 changes to the lowest. Another learned potential relaxed the lowest again. DFT relaxed 5 of the proposed structures.", "reaction": "2 H2O(g) + CH4(g) → HCOO* + 3.5 H2(g)", "its_energy_eV": {"covered": {"rev-vdW-DF2": -0.24, "r²SCAN+rVV10": -0.12, "optB88-vdW": -0.37, "RPBE": 0.91, "range": "1.28 eV, 312% of their mean size (0.25 eV without RPBE)", "signs": "differ, but only by RPBE's"}, "clean": {"rev-vdW-DF2": -0.43, "r²SCAN+rVV10": -0.39, "optB88-vdW": -0.59, "RPBE": 0.28}}, "rise_from_the_clean_face_eV": {"rev-vdW-DF2": 0.19, "r²SCAN+rVV10": 0.27, "optB88-vdW": 0.22, "RPBE": 0.64, "range": "0.45 eV, 136% of their mean size (0.08 eV without RPBE)", "signs": "agree"}, "in_rev-vdW-DF2": {"bonded": "O to 1 Mo (×2)", "bonded_on_the_clean_face": "O to 1 Mo (×2)", "bonds_to_the_slab_Å": {"O1–Mo(s)": [2.12], "O4–Mo(s)": [2.12]}, "own_bonds_Å": {"O1–C2": 1.27, "C2–H3": 1.11, "C2–O4": 1.27}, "bader_charge_e": -0.73, "bader_charges_e": {"O1": -1.19, "C2": 1.57, "H3": 0.07, "O4": -1.18}, "work_function_eV": {"the_layer_alone": 3.6, "with_it": 3.51}, "wavenumbers_cm-1": "70 119 126 262 313 316 723 959 1297 1329 1491 2952", "to_the_nearest_spectators_Å": ["O4–H(l) 2.74", "C2–H(l) 2.75", "O1–H(l) 3.47"], "structure_Å": "O1 0.00 0.00 2.05; C2 -0.76 0.84 2.62; H3 -0.60 1.00 3.71; O4 -1.68 1.50 2.06; Mo(s) 0.00 -0.56 0.01; Mo(s) -2.09 1.35 -0.01; H(l) -4.28 2.12 2.66; H(l) -2.63 -1.09 2.05; H(l) 1.42 -3.17 1.90"}, "run_times": ["a search for a fragment's layers with the learned potential PET-MAD (162 atoms): 6,556 s on 16 vCPUs (AMD EPYC).", "anneals by molecular dynamics, and relaxations with a learned potential, and not DFT (90 atoms): 117 s on one shared H100.", "relaxations with a learned potential, and not DFT, 2 runs (90 to 94 atoms): 1 s each on one shared H100.", "rev-vdW-DF2 relaxation of a slab in our DFT code, 9 runs (90 to 94 atoms): 85 to 781 s each on 16 vCPUs (AMD EPYC, Intel Xeon).", "rev-vdW-DF2 single point on a slab in our DFT code, with a search for lower electronic states, 4 runs (90 to 94 atoms): 73 to 850 s each on 16 vCPUs (AMD EPYC, Intel Xeon).", "a search for a fragment's poses with the learned potential PET-MAD (70 atoms): 503 s on 16 vCPUs (AMD EPYC).", "a search for a fragment's poses among spectators with the learned potential PET-MAD (94 atoms): 495 s on 16 vCPUs (Intel Xeon).", "r²SCAN+rVV10 single point on a slab in our DFT code, with a search for lower electronic states, 2 runs (90 to 94 atoms): 158 to 221 s each on 16 vCPUs (AMD EPYC, Intel Xeon).", "optB88-vdW single point on a slab in our DFT code, with a search for lower electronic states, 2 runs (90 to 94 atoms): 55 to 60 s each on 16 vCPUs (AMD EPYC).", "RPBE single point on a slab in our DFT code, with a search for lower electronic states, 2 runs (90 to 94 atoms): 47 to 156 s each on 16 vCPUs (AMD EPYC, Intel Xeon).", "rev-vdW-DF2 force constants of an adsorbate by finite differences in our DFT code (94 atoms): 1,107 s on 16 vCPUs (Intel Xeon)."]}